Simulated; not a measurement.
{"formula": "Ca2Pd3", "space_group": "Immm", "property": "optical response and colour of a metal", "method": {"name": "r²SCAN", "program": "dft", "known_error": "In our tests on 21 metals, its reflectance near 633 nm missed the measured one by 4 percentage points in the median, but by 19 to 28 in copper, TiN and AuAl₂, and in an earlier test by 38 in VN."}, "notes": ["The spectrum is that of independent particles, without local fields or spin–orbit coupling. The free electrons' damping isn't calculated, but taken as 0.1 eV. The transitions between bands are smeared by 0.1 eV, and their lifetimes, which would smooth peaks and dips, are left out.", "A reflectance is a flat surface's at normal incidence, and the colour is that of its mirror reflection in daylight. They and ε are means over polarisations. The film is free-standing and has that mean ε, and the sunlight is AM1.5G. The sphere is far smaller than the wavelength, and a value for a range is a mean over photon energy. The dip is the lowest clear local minimum from 390 to 750 nm, and its place is only rough.", "The lowest plasmon is taken as the first energy at which ε₁ rises through zero with an ε₂ under 2, or under 5 if that zero is sharp. The strongest peak of energy loss can lie far higher. Over 8 eV ε₁ often grazes zero, so the plasmon can be many eV wide, and another zero could have counted. Its energy hasn't been tested against measurement."], "values": {"unscreened_plasma_energy_of_free_electrons_eV": 3.78, "least_unscreened_plasma_energy_over_polarisations_eV": 3.11, "polarisation_of_plasmon_and_onset": "along b", "lowest_plasmon_eV": 8.49, "interband_onset_eV": null, "reflectance_percent": {"450 nm": 49, "550 nm": 49, "633 nm": 45, "650 nm": 46}, "permittivity_at_633_nm": {"ε1": 2.1, "ε2": 12}, "dip_in_reflectance": {"wavelength_nm": 620, "reflectance_percent": 45}, "interband_ε2": {"0.5 eV": 59, "0.75 eV": 27, "1 eV": 20, "1.25 eV": 14, "1.5 eV": 13, "2 eV": 12, "3 eV": 10, "5 eV": 5.3}, "colour_CIELAB": {"L*": 75, "a*": -4, "b*": -1, "C*": 4}, "sunlight_absorbed_by_an_opaque_piece_percent": 47, "daylight_through_a_10_nm_film_percent": 31, "width_of_hyperbolic_range_eV": 0.0, "absorption_of_a_small_sphere_in_water_um2_per_um3": {"400 to 700 nm": 18, "700 to 1350 nm": 7.2}, "mean_interband_ε2_from_800_to_2500_nm": 23}, "structure": {"cell": {"a": 4.513, "b": 5.5, "c": 8.437}, "sites": [["Ca", "4i", 0, 0, 0.3002], ["Pd", "2b", 0, 0.5, 0.5], ["Pd", "4g", 0, 0.2594, 0]], "relaxed_in": "r²SCAN", "starting_structure": "a calculated one from the Alexandria database"}, "ground_state": {"method": "r²SCAN", "program": "dft", "energy_above_hull_meV_per_atom": 7, "magnetic_order": "none"}, "notes_on_the_results": {"notes": ["The free electrons' plasma energy is 3.78 eV (4.0 along a, 4.2 along b and 3.1 along c). The plasmon is given for light polarised along b, where the crystal conducts best. With the transitions between bands, the lowest plasmon lies at 8.49 eV, where that polarisation's ε₁ rises through zero and ε₂, with the free electrons' part, is 0.90.", "Up to 8 eV, the mean ε₂ of the transitions between bands has a local peak of 15 at 2.2 eV. For light polarised along b, the ε₂ of the transitions between bands is already over 1 at 0.3 eV, the lowest energy that is looked at, so no onset is given. A clear window, in which it stays under 1 just above the plasmon, is looked for only where the plasmon lies under 5 eV.", "At 633 nm, by axis, ε is 0.07 + 15i along a, −3.0 + 12i along b and 9.2 + 8.6i along c. Depending on the polarisation, it reflects 49% along a, 51% along b and 35% along c, a contrast of 16 points.", "The absorption of a small sphere of it in water has no strong, clear peak between 0.5 and 5 eV, but rises to 97 μm² per μm³ by 5 eV. The sphere's plasmon needs ε₁ near −3.5 and a small ε₂.", "From 1.00 eV to 4.71 eV, ε₁ is negative for one polarisation and positive for another, and that is the widest of several such stretches. But to count as hyperbolic it has to be larger in size than ε₂ in both, and no such range is 0.05 eV wide. Within that stretch it comes nearest at 1.13 eV, where ε is −15 + 21i along a, −19 + 26i along b and 3.7 + 4.8i along c."]}, "run_times": {"this_property": ["r²SCAN single point with independent-particle optics (5 atoms, 576 k-points, 56 empty bands, k·p interpolation between the k-points): 14 min on 4 vCPUs (AMD EPYC)."]}}